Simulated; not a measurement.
{"material": "amorphous CaZrO₃ on Ge", "family": "amorphous insulators on silicon, germanium and other cubic channels", "design": {"channel": "Ge", "host": "Ca", "guest": "Zr", "share": 0.5, "nitrogen": 0}, "what": "band alignment of amorphous CaZrO₃ and Ge(001), as the mean of 10 stacks", "method": "A stack is periodic, with two abrupt interfaces on Ge(001), and has no native oxide, interlayer, hydrogen or fixed charge. The insulator has just enough extra anions to take the electrons of the faces' cut bonds. The insulator was melted and quenched between the faces by the learned potential PET-MAD, with every mass set to 25 u, under restraints that keep the channel whole, its back bonds free of anions, the anions apart and the film unpolarised. Then r²SCAN relaxed it for up to about eight steps at one k-point, with the channel's inner planes held, and lined up the two sides by the potentials at their atoms. The insulator's edges are medians over 6 cells of the glass alone, which PET-MAD quenched and r²SCAN relaxed. They are from PBE0 with 1/ε∞ of exact exchange, in one snapshot of PET-MAD's zero-point and 300 K vibrations. The channel's edges are HSE06's at r²SCAN's lattice, with the valence edge raised as spin–orbit coupling raises r²SCAN's. The code is our DFT code, but for the channel's lattice and spin–orbit shift and the glass's ε∞, which are VASP's. The optical permittivity is from r²SCAN in VASP.", "check_against_measurements": {"summary": "This method failed its check, against internal photoemission from one group on 12 channels and photoemission from seven groups on silicon. Between channels, a change in the insulator's conduction edge over the channel's valence edge was 0.68 eV off (root mean square), where 0.5 was allowed and predicting no change gives 0.70. A change of insulator was 0.69 eV off for electrons, against 0.64, and 0.87 for holes, against 0.92. Without silica, both were about twice as far off as predicting no change. Against internal photoemission, the conduction edges of insulators other than silica lay 0.5 eV too low on silicon, on average, and 0.5 eV too high on germanium. Barriers for holes were 0.7 eV too high on average, and Al₂O₃'s and HfO₂'s on silicon 0.9 to 2.3 eV too high. Nine of the alloy channels weren't compared, SiGe among them. The channel's gap, which the barrier for electrons subtracts, is unchecked, as are the density, the permittivity and the bonds.", "properties": {}}, "caveats": ["The potential feels no long-range field, and it sets where the ions near the interface end up, and so the interface's dipole. Melting eight pairs again in r²SCAN moved their mean barriers by up to 0.7 eV, and the standard errors leave that out.", "A stack has a gap if r²SCAN gives it over 0.3 eV at its one k-point. The others are averaged in, and the mean is unsound if they are the majority.", "By our own rule, a cell is partly crystallised if its cations' strongest Bragg peak is over half a perfect crystal's. Glassy ones have 0.15 to 0.4 of it, and some lie between.", "The hybrid's gaps of these glasses can miss those of real films by about 2 eV either way. Silica's is 9.9 eV against a measured 8.9 (Afanas'ev and Stesmans, 2000)."], "percent_of_stacks_with_a_gap": 100.0, "channel_gap_ev": 0.618, "values": {"electron_barrier_ev": 2.58, "hole_barrier_ev": 2.653, "insulator_gap_ev": 5.852, "density_g_cm3": 4.048, "optical_permittivity": 3.629}, "standard_errors_of_sampling": {"electron_barrier_ev": 0.19, "hole_barrier_ev": 0.177, "insulator_gap_ev": 0.082, "density_g_cm3": 0.041, "optical_permittivity": 0.022}, "standard_deviation_between_stacks_ev": 0.545, "with_the_glass_edges_from": {"r2scan": {"electron_barrier_ev": 2.026, "hole_barrier_ev": 1.602}, "hse06": {"electron_barrier_ev": 2.352, "hole_barrier_ev": 2.306}, "dielectric_dependent_pbe0_at_rest": {"electron_barrier_ev": 2.783, "hole_barrier_ev": 2.858}}, "partly_crystallised_but_counted_with_the_rest": {"stacks": "0 of 10", "cells_of_the_glass": "0 of 6"}, "definitions": "The barrier for holes is the channel's valence edge less the insulator's, and that for electrons is the insulator's conduction edge less the channel's. By our own rule, the glass's valence edge passes over one filled level for every 20 anions, which in oxides usually puts it 0.2 to 0.7 eV under the highest, and with nitrogen can put it further. Its conduction edge passes over up to as many empty levels that are spread over fewer than ten atoms.", "run_times": ["r²SCAN and HSE06 on the channel's crystal in our DFT code (8 atoms): 44 s on 16 vCPUs (Intel Xeon).", "melt, quench and vibrations of the glass with PET-MAD, 6 runs (105 atoms): 1,659 to 1,747 s each on 4 vCPUs (AMD EPYC).", "r²SCAN relaxation of the glass in our DFT code, 6 runs (105 atoms): 138 to 1,186 s each on 16 vCPUs (AMD EPYC, Intel Xeon).", "levels of the glass in our DFT code, once with HSE06 and twice with dielectric-dependent PBE0, 6 runs (105 atoms): 215 to 471 s each on 16 vCPUs (AMD EPYC, Intel Xeon).", "melt and quench of the insulator on the channel with PET-MAD, 10 runs (229 atoms): 800 to 1,301 s each on 16 vCPUs (AMD EPYC, Intel Xeon).", "r²SCAN relaxation of the stack in our DFT code, 10 runs (229 atoms): 224 to 701 s each on 16 vCPUs (AMD EPYC, Intel Xeon)."]}